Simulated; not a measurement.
{"formula": "CrSb(PO4)2", "space_group": "P2_1/m", "property": "band gap and magnetic moments under pressure", "method": {"name": "r²SCAN+U (U = 1 eV on Cr), from cells of slightly less and more volume with the shape and atoms relaxed, at 0 K", "program": "dft", "known_error": "In our tests of r²SCAN on nine mostly stiff crystals without moments, the gap's dE/d ln V was on average 1.0 eV from the measured one and its dE/dP 7 meV per GPa, though a soft crystal's error per GPa can be many times that, and those tests say nothing of a magnet's slopes."}, "notes": ["The slopes leave out spin–orbit coupling, which can change them.", "The remaining notes are on the crystal's structure and ground state.", "In our tests on oxides, the gap in r²SCAN with a U missed measured ones by 0.5 eV on average, and was about as often too wide as too narrow.", "r²SCAN+U can choose the wrong magnetic order, or give one to a crystal that really has none."], "values": {"gap_slope_with_pressure_meV_per_GPa": 41.4, "gap_slope_with_log_volume_eV": -2.45, "least_direct_gap_slope_with_log_volume_eV": -2.43, "log_moment_slope_with_log_volume": 0.03, "hydrostatic_bulk_modulus_GPa": 59.1}, "structure": {"cell": {"a": 4.828, "b": 5.802, "c": 10.993, "beta": 100.65}, "sites": [["Cr", "2e", 0.0476, 0.25, 0.3037], ["Sb", "2e", 0.4941, 0.25, 0.7704], ["P", "2e", 0.5609, 0.25, 0.126], ["P", "2e", 0.8854, 0.25, 0.5706], ["O", "2e", 0.2082, 0.25, 0.6126], ["O", "2e", 0.2805, 0.25, 0.1702], ["O", "2e", 0.5434, 0.25, 0.9904], ["O", "2e", 0.8181, 0.25, 0.4305], ["O", "4f", 0.2469, 0.5461, 0.8062], ["O", "4f", 0.244, 0.537, 0.3744]], "relaxed_in": "r²SCAN+U (U = 1 eV on Cr)", "starting_structure": "a calculated one from the Materials Project"}, "ground_state": {"method": "r²SCAN+U", "program": "dft", "energy_above_hull_meV_per_atom": 83, "band_gap_eV": 2.89, "band_gap_with_spin_orbit_eV": 2.88, "magnetic_order": "antiferromagnetic"}, "notes_on_the_results": {"notes": ["With 2% less and more volume (steps of 0.02 in ln V), and the shape and atoms relaxed, in the same magnetic order, the pressure changes by +1.23 and −1.13 GPa, which is a bulk modulus of 59.1 GPa. Each 1% of volume changes a by 0.40%, b by 0.44% and c by 0.15%, and the angles too.", "The r²SCAN+U gap changes by +48 meV when squeezed and by −50 meV when stretched, so dE/d ln V is −2.45 eV and dE/dP is 41.4 meV per GPa.", "The least direct gap changes by +47 meV when squeezed and by −51 meV when stretched, so its dE/d ln V is −2.43 eV and its dE/dP is 41.1 meV per GPa.", "The integral of the spin density's size, which is 0.26 μB per atom, changes by −0.05% when squeezed and by +0.06% when stretched, so d ln m/d ln V is 0.03."]}, "run_times": {"this_property": ["r²SCAN+U relaxation in a fixed cell, 7 runs (48 atoms, 72 k-points, spin-polarised): from 52 s (3 steps) to 2.4 min (8 steps) on 16 vCPUs (AMD EPYC), summing to 11 min.", "r²SCAN+U single point with band energies, 3 runs (48 atoms, 72 k-points, bands at 28 k-points, spin-polarised): 40 to 41 s each on 16 vCPUs (AMD EPYC), summing to 2.0 min.", "Together these used 3.5 vCPU-hours."]}}